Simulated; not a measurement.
{"formula": "Ac2AgUS6", "space_group": "R3", "property": "effective masses", "method": {"name": "r²SCAN+rVV10 without spin–orbit coupling or phonons, as the bare bands' conductivity masses, averaged over each edge's carriers at 300 K", "program": "The DFT code and BoltzTraP2 26.3.1"}, "notes": ["A carrier's mass is the harmonic mean over directions.", "The distance to the next band is the least at one k-point, among the states within 0.1 eV of the edge.", "The moments are held in their order, which a real crystal may have lost at 300 K. Another order, even of nearly the same energy, can halve or double a heavy mass.", "Values are capped at 50 mₑ. A heavier mass is only rough, and the interpolation's noise can make it far too light.", "In reality an actinide's 5f bands are much changed by spin–orbit coupling and by correlation, which are left out, so the figures for any edge that is made of them are only a rough guide.", "The remaining notes are on the crystal's structure and ground state.", "A partly filled 5f shell has several states in r²SCAN, and a calculation can end in one that is up to 0.1 eV per atom above the lowest, with another gap and another ranking of the magnetic orders.", "The ground state's moments on uranium are the spins alone, without the orbital moments that spin–orbit coupling brings. The real moments on uranium, and their order, may be quite different, or they may vanish.", "r²SCAN puts the filled 5f levels of uranium too high and the empty ones too low, so the real gap may be much wider than r²SCAN's.", "With spin–orbit coupling a gap in r²SCAN+rVV10 is usually too narrow, so it needn't be nearer the real one than the gap without.", "r²SCAN+rVV10 can choose the wrong magnetic order, or give one to a crystal that really has none."], "caution": "Some of these results are doubtful; see the notes after them.", "structure": {"cell": {"a": 7.261, "c": 16.962}, "sites": [["Ag", "3a", 0, 0, 0], ["Ac", "3a", 0, 0, 0.2314], ["Ac", "3a", 0, 0, 0.7456], ["U", "3a", 0, 0, 0.5127], ["S", "9b", 0.0058, 0.4059, 0.7686], ["S", "9b", 0.0254, 0.6167, 0.2714]], "relaxed_in": "r²SCAN+rVV10", "starting_structure": "a calculated one from the Alexandria database"}, "values": {"electron_mass_mₑ": 4.0, "electron_masses_by_direction_mₑ": {"in the ab plane": 2.7, "along c": "over 50"}, "electron_density_of_states_mass_mₑ": 8.0, "effective_density_of_conduction_states_at_300_K_per_cm3": 5.7e+20, "distance_to_the_next_conduction_band_of_its_spin_eV": 0.05, "hole_mass_mₑ": "over 50", "hole_masses_by_direction_mₑ": {"in the ab plane": "over 50", "along c": "over 50"}, "hole_density_of_states_mass_mₑ": 24, "effective_density_of_valence_states_at_300_K_per_cm3": 2.9e+21, "distance_to_the_next_valence_band_of_its_spin_eV": 0.15}, "ground_state": {"method": "r²SCAN+rVV10", "program": "dft", "energy_above_hull_meV_per_atom": 88, "magnetic_order": "antiferromagnetic"}, "notes_on_the_results": {"notes": ["Electrons: 2.66 mₑ in the ab plane and 350 along c, with a harmonic mean of 3.97. Their density-of-states mass, with all bands and valleys, is 8.03 mₑ. At the edge's own wavevector, the next band of its spin lies 0.29 eV higher. Among the states within 0.1 eV of the edge, that vertical distance falls to about 0.05 eV.", "Holes: 240 mₑ in the ab plane and 640 along c, with a harmonic mean of 300. Their density-of-states mass, with all bands and valleys, is 23.7 mₑ. At the edge's own wavevector, the next band of its spin lies 0.26 eV lower. Among the states within 0.1 eV of the edge, that vertical distance falls to about 0.15 eV.", "The gap of these bands, 1.36 eV, is well under HSE06's, 2.35, so their edges may be other states than the real ones, or have other shapes.", "The magnetic cell is twice as large as the crystal's primitive cell. That folds the bands, so the next band can be the same one, brought from another wavevector."], "on_the_method": {"known_error": "We have no test on magnets or on bands as narrow as its electrons' and holes', whose masses depend strongly on the functional, and whose real carriers often hop as small polarons."}}, "run_times": {"this_property": ["r²SCAN+rVV10 single point with band energies, 6 runs (20 atoms, 81 k-points, spin-polarised): from 2.2 min (bands at 155 k-points) to 17 min (bands at 320 k-points) on 16 vCPUs, summing to 48 min.", "BoltzTraP2, band interpolation and Boltzmann transport (20 atoms, 22 bands, 330 irreducible k-points): 8 s on 4 vCPUs (AMD EPYC).", "Together these used 13 vCPU-hours."]}}